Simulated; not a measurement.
{"formula": "Cu3PO4", "space_group": "P-3m1", "property": "relaxed structure and formation energy", "method": {"name": "r²SCAN", "program": "dft", "known_error": "On oxides and halides in our tests, it missed measured formation enthalpies by 0.07 eV per atom and volumes by 1% on average. Its competing phases and elements may have used any of our builds. Put on one zero, their energies agreed within 0.13 meV per atom in nine of ten, but about one magnetic run in fifty ended in another state."}, "notes": ["A learned potential took the relaxation's first steps, and DFT finished it. No distortion of lower symmetry was looked for, except any that an order of spins or orbitals brings, so the crystal may be unstable against one.", "The hull is built from a list of measured and predicted phases of these elements, in the same method. Most of those were relaxed by a learned potential and then loosely by DFT, which in a few left the potential's cell as it was.", "In our tests the cohesive energies of 22 transition metals missed by 0.4 eV per atom on average, and a compound carries its elements' errors in proportion.", "A label such as O1 counts that element's sites, in the structure's order.", "The formation energy is relative to fcc Cu, black P (measured enthalpies usually start from red P or else from white P, which lies higher) and O₂ molecules.", "r²SCAN binds monovalent Cu in oxides too weakly against divalent Cu and the metal, by about 0.1 eV for each Cu atom in our test against measurement. So it makes Cu₂O unstable against CuO and Cu, though the real one is stable.", "r²SCAN puts Cu's and Ag's filled d levels too high, so such a compound's gap is typically 0.8 to 1.5 eV too narrow, and can close."], "caution": "Some of these results are doubtful; see the notes after them.", "structure": {"cell": {"a": 6.308, "c": 5.272}, "sites": [["Cu", "6i", 0.1332, 0.8668, 0.2343], ["P", "2d", "1/3", "2/3", 0.8076], ["O", "2d", "1/3", "2/3", 0.0991], ["O", "6i", 0.2018, 0.7982, 0.6999]], "relaxed_in": "r²SCAN", "before_relaxation": {"source": "a calculated one from the Open Quantum Materials Database", "space_group": "P-3m1", "cell": {"a": 6.299, "c": 5.236}, "sites": [["Cu", "6i", 0.1366, 0.8634, 0.2445], ["P", "2d", "1/3", "2/3", 0.8129], ["O", "2d", "1/3", "2/3", 0.1083], ["O", "6i", 0.2012, 0.7988, 0.7028]]}}, "values": {"formation_energy_eV_per_atom": -1.257, "energy_above_hull_meV_per_atom": 98, "cohesive_energy_eV_per_atom": 4.56, "band_gap_eV": 0.73, "gap_is_direct": false, "least_direct_gap_eV": 1.12, "density_g_per_cm3": 5.22, "volume_Å3_per_atom": 11.36, "magnetic_order": "none", "dimensions_of_bonding": 3, "is_polar": false, "nearest_neighbours_Å": {"P–O": 1.54, "Cu–O": 1.97}, "neighbours": {"Cu": "4 O (2 at 1.97, 1 at 2.30 and 1 at 2.57 Å, the nearest two 151° apart) and 4 Cu (2 at 2.52 and 2 at 2.87 Å) [1 more O at 2.92 Å]", "P": "4 O (1 at 1.54 and 3 at 1.55 Å)", "O1": "1 P at 1.54 Å and 3 Cu at 2.30 Å", "O2": "1 P at 1.55 Å and 3 Cu (2 at 1.97 and 1 at 2.57 Å)"}, "lowest_mixture_of_other_formulas": [{"formula": "Cu3(PO4)2", "space_group": "P-1", "share_of_atoms": 0.812, "formation_energy_eV_per_atom": -1.667, "structure_is_from": "the Materials Project"}, {"formula": "Cu", "share_of_atoms": 0.188}], "energy_above_that_mixture_meV_per_atom": 98}, "notes_on_the_results": {"notes": ["Through its 4 O, Cu shares edges with 2 Cu, and corners with 4 Cu (Cu–O–Cu 79 to 111°) and 4 P. Through its 4 O, P shares corners with 12 Cu.", "The strongest bonds, judged by their lengths, form layers, but the longer bonds between those add up to enough for the network to count as three-dimensional. They wouldn't if all were about 0.1 Å longer, so calling it three-dimensional says little about how firmly the layers hold.", "Another structure of this formula, one built by analogy with a form of Ag₃PO₄, in space group P-43n, lies 87 meV per atom above the crystal.", "No lower state came from starting with parallel or opposed spins.", "The band gap is indirect, from M to Γ. The least direct gap lies at Γ."]}, "run_times": {"relaxation_and_ground_state": ["The learned potential PET-MAD, first guess at the structure, which DFT may not use (16 atoms): 12 s on 4 vCPUs (Intel Xeon).", "r²SCAN single point, 4 runs (16 atoms): from 8 s (80 k-points, light settings) to 16 s (80 k-points, spin-polarised, light settings) on 4 vCPUs (AMD EPYC), summing to 50 s.", "r²SCAN relaxation, 2 runs (16 atoms): 10 s (243 k-points, 2 steps) and 13 s (150 k-points, 9 steps) on 16 vCPUs (AMD EPYC).", "r²SCAN single point with band energies (16 atoms, 150 k-points, bands at 103 k-points): 6 s on 16 vCPUs (AMD EPYC).", "r²SCAN single point with band energies, 2 runs (16 atoms, 150 k-points, bands at 21 k-points): 13 to 14 s each on 4 vCPUs (AMD EPYC).", "Together these used 14 vCPU-minutes."]}}